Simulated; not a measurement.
{"formula": "Ni(NH3)4(NO2)2", "space_group": "C2/m", "property": "orbital make-up of the electronic states", "method": {"name": "r²SCAN+U+rVV10 (U = 2.4 eV on Ni), with Löwdin's projections of the states", "program": "our DFT code", "known_error": "In our tests on eleven compounds of Cr to Ni, VASP's U, which acts on other orbitals than our DFT code's, gave the d states 1 to 9 points more of the valence edge, in one made the lowest empty state another band's, and moved the d states' centre up by up to 0.4 eV and the anion's p down by up to 0.6 in the five where those were compared, while another choice of orbitals often changes a share by 10 to 60% of itself."}, "notes": ["Our DFT code projects the states on free atoms' orbitals, made orthogonal by Löwdin's method, and our own script averages over energy, so counts and shares are approximate.", "A shell's centre is the mean energy of the middle 80% of its filled states, over all its element's atoms, and its marks are the means around their 10% and 90% points. Its count includes its share of the bonds, so a formally empty shell has one too.", "What a shell has below the lowest energy that is counted, as in the 2s bands of N, O and F, is left out, so its count can be short.", "Energies are from the valence-band top, and states are counted down to −12 eV. A shell may have gaps between its marks, so its centre is a mean and needn't be a level. Weight in a distant band can pull a mark far out, and the centre too.", "The U lowers the filled states of the shell that it acts on and raises the empty ones, so these figures depend on its size.", "The shares of the highest filled and the lowest empty state are means over any states that are degenerate with them. Those within 0.3 eV can differ, since a flatter band nearby can outweigh that state.", "The rest of the states lies in shells that aren't named, such as most elements' outer s, or in no orbital, as between the atoms. Most metals' empty p shells aren't projected on, so their neighbours' counts and shares take in part of that weight.", "The remaining notes are on the crystal's structure and ground state.", "In our tests on oxides of divalent Mn or Ni, the gap in r²SCAN with a U was mostly too narrow, by up to 1.8 eV.", "r²SCAN+U+rVV10 can choose the wrong magnetic order, or give one to a crystal that really has none."], "caution": "The crystal's structure or ground state is in some doubt; see the notes after the results.", "values": {"filled_shells": {"Ni 3d": {"electrons_per_atom": 8.3, "centre_eV": -2.8, "lower_mark_eV": -5.4, "upper_mark_eV": -1.5}, "O 2p": {"electrons_per_atom": 4.5, "centre_eV": -4.44, "lower_mark_eV": -9.2, "upper_mark_eV": -1.4}, "N 2p": {"electrons_per_atom": 3.8, "centre_eV": -6.17, "lower_mark_eV": -8.2, "upper_mark_eV": -2.4}, "H 1s": {"electrons_per_atom": 0.5, "centre_eV": -7.26, "lower_mark_eV": -8.4, "upper_mark_eV": -5.8}}, "shares_within_0.3_eV_of_the_valence_band_top_percent": {"N 2p": 37, "O 2p": 27, "Ni 3d": 20, "H 1s": 1, "the rest": 14}, "shares_within_0.3_eV_of_the_conduction_band_bottom_percent": {"N 2p": 48, "O 2p": 46, "H 1s": 2, "Ni 3d": 1, "the rest": 3}, "shares_of_the_highest_filled_state_percent": {"O 2p": 36, "N 2p": 32, "Ni 3d": 17, "H 1s": 1, "the rest": 15}, "shares_of_the_lowest_empty_state_percent": {"N 2p": 46, "O 2p": 45, "H 1s": 4, "the rest": 5}, "other_spins_edge_below_the_valence_band_top_eV": 1.08, "other_spins_edge_above_the_conduction_band_bottom_eV": 0.07, "top_and_bottom_have_opposite_spins": false}, "structure": {"cell": {"a": 10.584, "b": 6.643, "c": 5.79, "beta": 115.07}, "sites": [["Ni", "2a", 0, 0, 0], ["O", "4i", 0.2157, 0, 0.7957], ["O", "4i", 0.3078, 0, 0.2031], ["N", "4i", 0.2007, 0, 0.9999], ["N", "8j", 0.0651, 0.2286, 0.2777], ["H", "8j", 0.0159, 0.3195, 0.7387], ["H", "8j", 0.1087, 0.175, 0.4595], ["H", "8j", 0.1377, 0.3189, 0.2577]], "relaxed_in": "r²SCAN+U+rVV10 (U = 2.4 eV on Ni)", "starting_structure": "a measured one, of the deuterated compound, from the Crystallography Open Database"}, "ground_state": {"method": "r²SCAN+U+rVV10", "program": "our DFT code", "energy_above_hull_meV_per_atom": 196, "magnetic_order": "ferromagnetic", "kind_of_order_is_decided_in_this_method": false}, "notes_on_the_results": {"notes": ["The remaining notes are on the crystal's structure and ground state.", "Learned potentials relaxed some other structures of this formula and put them higher, and DFT didn't calculate them, so one may still be lower.", "The magnetic order is undecided, since the lowest states are too close to rank with confidence.", "The gap depends on the order: in r²SCAN+U+rVV10 and on the same k-points, another state, with opposed spins and no net moment, has a gap that is 0.09 eV wider."]}, "run_times": {"this_property": ["Our DFT code, r²SCAN+U+rVV10 single point with density of states (23 atoms, 5×5×5 k-mesh, 1,100-point k-mesh for the density of states, spin-polarised): 66 s on 16 vCPUs (Intel Xeon)."]}}